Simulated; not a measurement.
{"formula": "Ba5SnTe6", "space_group": "C2/m", "property": "point defect", "of": {"defect": "F on Te's site", "site": ["Te", "8j", 0.2403, 0.34, 0.7414]}, "method": {"name": "HSE06 supercell at one k-point, with the atoms held where r²SCAN+rVV10 left them after a search in PBEsol, and corrected for its size", "program": "VASP 6.6.1, with our DFT code for the band gap and the permittivities, and pydefect 0.10.1 for the correction"}, "notes": ["Charges from +1 to −1 were calculated, in a supercell of 48 atoms whose images lie 12.9 Å apart. There, at one mean-value k-point, away from Γ, VASP relaxed 13 defect structures with PBEsol, and then, with r²SCAN+rVV10, the best at each charge that the defect held. A relaxation stops, often at its first step in the second functional, once it is predicted to gain under 4 meV more in the first or 8 meV in the second, and that gain is counted. One that runs out of steps may have up to 50 meV left. The size correction (after Kumagai and Oba) uses a static permittivity of 24 to 33 by axis. Of two sites it is on the one that is lowest at a charge of +1, by 0.02 eV in PBEsol. Its other charges were started only there, and on another site its levels may differ.", "Only the nearest neighbours are listed, so longer bonds may be left out.", "The remaining notes are on the crystal's structure and ground state.", "The gap in r²SCAN+rVV10 is typically 20 to 30% too narrow, by our tests.", "With spin–orbit coupling a gap in r²SCAN+rVV10 is usually too narrow, so it needn't be nearer the real one than the gap without."], "caution": "Some of these results are doubtful; see the notes after them.", "values": {"host_band_gap_eV": 2.3, "stable_charges": [1, 0, -1], "transition_levels": [{"charges": "+1/0", "above_valence_band_eV": 2.09, "below_conduction_band_eV": 0.21}, {"charges": "0/-1", "above_valence_band_eV": 2.18, "below_conduction_band_eV": 0.12}]}, "structure": {"cell": {"a": 8.472, "b": 14.67, "c": 8.472, "beta": 109.51}, "sites": [["Ba", "2a", 0, 0, 0], ["Ba", "4g", 0, 0.3315, 0], ["Ba", "4h", 0, 0.1661, 0.5], ["Sn", "2d", 0, 0.5, 0.5], ["Te", "4i", 0.2618, 0, 0.7429], ["Te", "8j", 0.2403, 0.34, 0.7414]], "relaxed_in": "r²SCAN+rVV10", "starting_structure": "a calculated one from the Alexandria database"}, "ground_state": {"method": "r²SCAN+rVV10", "program": "our DFT code", "energy_above_hull_meV_per_atom": 37, "magnetic_order": "none"}, "notes_on_the_results": {"notes": ["VASP then ran HSE06 on three of the defect's structures and on the perfect cell, with the atoms held. Those are the states that were stable in r²SCAN or might become so, and the hybrid hasn't tested any other charge. The valence-band top is the perfect cell's highest level, moved by r²SCAN's step from its k-point to the true top, and the gap of 2.3 eV is HSE06's by our DFT code. These values leave out spin–orbit coupling, which narrows the ground state's gap by 0.13 eV.", "As the Fermi level rises through the gap, the defect's charge goes from +1 to 0, then −1. (+1/0) lies 2.09 eV above the valence-band top and 0.21 eV below the conduction-band bottom. (0/−1) lies 2.18 eV above the valence-band top and 0.12 eV below the conduction-band bottom.", "Counting from the valence-band top, the study from r²SCAN+rVV10's energies, in the same gap, has (+1/0) at 1.95 eV; (0/−1) at 2.14 eV.", "At a charge of +1, it has 3 Ba at 2.68 Å, where Te had 1 Sn at 3.33 Å and 5 Ba at 3.45 to 3.57 Å (of which 2 Ba are now 4.51 to 4.55 Å away and 1 Sn is now 4.75 Å away), and lies 1.5 Å off the site. At a charge of 0, with one unpaired electron and 72% of the atoms' spin on one Sn, it has 3 Ba at 2.61 to 2.66 Å, where Te had 1 Sn at 3.33 Å and 5 Ba at 3.45 to 3.57 Å (of which 2 Ba are now 4.57 to 4.59 Å away and 1 Sn is now 4.46 Å away), and lies 1.7 Å off the site. At a charge of −1, it has 3 Ba at 2.58 to 2.62 Å, where Te had 1 Sn at 3.33 Å and 5 Ba at 3.45 to 3.57 Å (of which 2 Ba are now 4.62 to 4.69 Å away and 1 Sn is now 4.42 Å away), and lies 1.8 Å off the site.", "At a charge of −1 the extra electrons spread widely from each of the search's usual starting structures that settled in PBEsol, whose conduction band lies too low. So four distorted starting structures were relaxed again at a k-point where that band lies 0.37 eV higher. The lowest structure that kept those electrons localised was relaxed in r²SCAN+rVV10 at the usual k-point, and kept them there too.", "The charge 0 is stable by only 0.05 eV, which is within this method's error, so it may not be stable at all."], "on_the_method": {"known_error": "Twenty donors' levels were 0.13 eV from measured ones on average, but the eight deeper than 0.1 eV were 0.3 off and the worst 1.2."}}, "run_times": {"this_property": ["Our DFT code, r²SCAN single point, 2 runs (12 atoms): 12 s (3×3×3 k-mesh) and 26 s (84 k-points) on 4 vCPUs (AMD EPYC).", "Our DFT code, r²SCAN single point with band energies, 2 runs (12 atoms, 3×3×3 k-mesh): 12 s (bands at 37 k-points) and 16 s (bands at 52 k-points) on 16 vCPUs (AMD EPYC).", "Our DFT code, r²SCAN single point with band energies (12 atoms, 3×3×3 k-mesh, bands at 10 k-points): 16 s on 4 vCPUs (AMD EPYC).", "Our DFT code, HSE06 single point with band energies, 2 runs (12 atoms, 3×3×3 k-mesh): 2.9 min (bands at 1 k-point) and 3.9 min (bands at 4 k-points) on 16 vCPUs (AMD EPYC).", "Our DFT code, r²SCAN single point with band energies (12 atoms, 36 k-points, bands at 4 k-points): 23 s on 4 vCPUs (AMD EPYC).", "Our DFT code, r²SCAN DFPT Γ-point phonons, permittivity and Born charges with their ground state (12 atoms, 32 k-points, further k-points of its own for the field's response): 67 s on 16 vCPUs (AMD EPYC).", "Our DFT code, r²SCAN DFPT Γ-point phonons with their ground state (12 atoms, 5×5×5 k-mesh): 1.8 min on 16 vCPUs (AMD EPYC).", "pydefect, finite-size charge corrections, 14 runs: 2 to 3 s each on 4 vCPUs, summing to 33 s.", "Its runs, timed or not, include those on the perfect crystal, and the semilocal search for the defect's structures."]}}